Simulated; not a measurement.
{"formula": "TaAu3", "space_group": "Pmmn", "property": "plasma frequency and Fermi velocity", "method": {"name": "r²SCAN", "program": "The DFT code and BoltzTraP2 26.3.1", "known_error": "In our tests on 28 metals, its plasma frequencies missed the measured ones by 13% in the median and were mostly too high, most of all in the magnets Fe and FeSn, at 1.7 and 2.6 times the measured."}, "notes": ["BoltzTraP2 interpolated the bands from 630 irreducible k-points. The sums over the Fermi surface are at 300 K, without spin–orbit coupling. The plasma frequency is Drude's, unscreened. All electrons are taken to have one mean free path λ, which isn't calculated. Correlations that make electrons heavier are left out."], "caution": "The crystal's structure or ground state is in some doubt; see the notes after the results.", "values": {"plasma_frequency_eV": 3.27, "rms_fermi_velocity_1e5_m_per_s": 4.71, "resistivity_times_mean_free_path_1e-16_ohm_m2": 22.8, "lowest_plasma_frequency_eV": 2.66, "highest_plasma_frequency_eV": 3.92, "resistivity_times_mean_free_path_along_best_axis_1e-16_ohm_m2": 17.3, "resistivity_times_mean_free_path_along_worst_axis_1e-16_ohm_m2": 32.5}, "structure": {"origin_choice": 2, "cell": {"a": 4.719, "b": 6.083, "c": 4.804}, "sites": [["Ta", "2a", 0.25, 0.25, 0.1756], ["Au", "2b", 0.25, 0.75, 0.1521], ["Au", "4e", 0.25, 0.0017, 0.6696]], "relaxed_in": "r²SCAN", "starting_structure": "a calculated one from the Alexandria database"}, "ground_state": {"method": "r²SCAN", "program": "dft", "energy_above_hull_meV_per_atom": 60, "magnetic_order": "none"}, "notes_on_the_results": {"notes": ["The plasma frequency is 3.92 eV along b, 3.12 along a and 2.66 along c, with a root mean square of 3.27. On their own k-mesh, these sums have 0.32 states per eV and atom at the Fermi level.", "The resistivity times λ is 17.3 × 10⁻¹⁶ Ω m² along b, 23.5 along a and 32.5 along c, with a harmonic mean of 22.8.", "The remaining notes are on the crystal's structure and ground state.", "Another structure of this formula, one from Alexandria in space group P4/mmm, lies 58 meV per atom below the crystal."]}, "run_times": {"this_property": ["r²SCAN single point with band energies (8 atoms, 336 k-points, bands at 108 k-points): 49 s on 4 vCPUs (Intel Xeon).", "r²SCAN single point with band energies, 4 runs (8 atoms, 336 k-points): from 12 s (bands at 250 k-points) to 21 s (bands at 320 k-points) on 16 vCPUs (Intel Xeon), summing to 69 s.", "BoltzTraP2, band interpolation and Boltzmann transport, 3 runs (8 atoms, 4 bands): from 3 s (108 irreducible k-points) to 4 s (630 irreducible k-points) on 4 vCPUs (AMD EPYC), summing to 10 s.", "Together these used 22 vCPU-minutes."]}}